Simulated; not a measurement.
{"material": "amorphous Hf₀.₆Ta₀.₄O₂.₂ on Ga₂AsP", "family": "amorphous insulators on silicon, germanium and other cubic channels", "design": {"channel": "Ga2AsP", "host": "Hf", "guest": "Ta", "share": 0.4, "nitrogen": 0}, "what": "one periodic stack of amorphous Hf₀.₆Ta₀.₄O₂.₂ and Ga₂AsP(001), with two interfaces", "formula": "Ga48Hf21Ta14As20O89P20", "method": "A stack is periodic, with two abrupt interfaces on Ga₂AsP(001), and has no native oxide, interlayer, hydrogen or fixed charge. Both of the channel's faces end in Ga. The insulator has just enough extra anions to take the electrons of the faces' cut bonds. The channel is an unstrained, ordered cell of eight atoms, and not a random alloy. The insulator was melted and quenched between the faces by the learned potential PET-MAD, with every mass set to 25 u, under restraints that keep the channel whole, its back bonds free of anions, the anions apart and the film unpolarised. Then r²SCAN relaxed it for up to about eight steps at one k-point, with the channel's inner planes held, and lined up the two sides by the potentials at their atoms. The insulator's edges are medians over 6 cells of the glass alone, which PET-MAD quenched and r²SCAN relaxed. They are from PBE0 with 1/ε∞ of exact exchange, in one snapshot of PET-MAD's zero-point and 300 K vibrations. The channel's edges are HSE06's at r²SCAN's lattice, with the valence edge raised as spin–orbit coupling raises r²SCAN's. The code is our DFT code, but for the channel's lattice and spin–orbit shift and the glass's ε∞, which are VASP's.", "check_against_measurements": {"summary": "This method failed its check, against internal photoemission from one group on 12 channels and photoemission from seven groups on silicon. Between channels, a change in the insulator's conduction edge over the channel's valence edge was 0.68 eV off (root mean square), where 0.5 was allowed and predicting no change gives 0.70. A change of insulator was 0.69 eV off for electrons, against 0.64, and 0.87 for holes, against 0.92. Without silica, both were about twice as far off as predicting no change. Against internal photoemission, the conduction edges of insulators other than silica lay 0.5 eV too low on silicon, on average, and 0.5 eV too high on germanium. Barriers for holes were 0.7 eV too high on average, and Al₂O₃'s and HfO₂'s on silicon 0.9 to 2.3 eV too high. Nine of the alloy channels weren't compared, SiGe among them. The channel's gap, which the barrier for electrons subtracts, is unchecked, as are the density, the permittivity and the bonds.", "properties": {}}, "caveats": ["The potential feels no long-range field, and it sets where the ions near the interface end up, and so the interface's dipole. Melting eight pairs again in r²SCAN moved their mean barriers by up to 0.7 eV, and the standard errors leave that out.", "A stack has a gap if r²SCAN gives it over 0.3 eV at its one k-point. The others are averaged in, and the mean is unsound if they are the majority.", "By our own rule, a cell is partly crystallised if its cations' strongest Bragg peak is over half a perfect crystal's. Glassy ones have 0.15 to 0.4 of it, and some lie between.", "The hybrid's gaps of these glasses can miss those of real films by about 2 eV either way. Silica's is 9.9 eV against a measured 8.9 (Afanas'ev and Stesmans, 2000)."], "this_stack": {"electron_barrier_ev": 1.173, "hole_barrier_ev": 2.922, "r2scan_gap_at_one_k_point_ev": 2.077}, "mean_of_all_stacks": {"electron_barrier_ev": 1.275, "hole_barrier_ev": 2.821, "percent_with_a_gap": 90.0}, "partly_crystallised": false, "strongest_bragg_peak_of_the_cations": 0.463, "mean_atom_of_the_channel_faces": {"bonds_to_insulator_anions": 2.062, "bonds_to_insulator_cations": 0.0, "bonds_along_the_face": 0.0, "share_with_under_four_bonds": 0.0}, "largest_force_left_ev_angstrom": 0.066, "quench_ps": 13.8, "structure_from_learned_potential": {"lattice_angstrom": [[11.115, 0.0, 0.0], [0.0, 11.115, 0.0], [0.0, 0.0, 30.704]], "sites_fractional": [["Ga", 0.0206, 0.0117, 0.461], ["Ga", 0.2378, 0.2584, 0.4573], ["Ga", 0.0287, 0.5129, 0.449], ["Ga", 0.2467, 0.7282, 0.447], ["Ga", 0.5241, 0.0149, 0.4538], ["Ga", 0.7271, 0.2285, 0.4561], ["Ga", 0.4911, 0.4639, 0.455], ["Ga", 0.7585, 0.7763, 0.4467], ["P", 0.1277, 0.373, 0.4057], ["As", 0.3715, 0.1255, 0.4121], ["P", 0.1247, 0.8725, 0.4118], ["As", 0.3869, 0.6114, 0.4065], ["P", 0.6268, 0.3658, 0.4083], ["As", 0.8769, 0.1187, 0.4122], ["P", 0.624, 0.8836, 0.4045], ["As", 0.8775, 0.6264, 0.4089], ["Ga", 0.0001, 0.2458, 0.3637], ["Ga", 0.2471, 1.0, 0.365], ["Ga", 0.0057, 0.7521, 0.3629], ["Ga", 0.2485, 0.4988, 0.3611], ["Ga", 0.4998, 0.2457, 0.3636], ["Ga", 0.7506, 0.005, 0.3618], ["Ga", 0.5049, 0.7491, 0.362], ["Ga", 0.745, 0.4979, 0.3636], ["P", 0.125, 0.125, 0.3168], ["As", 0.375, 0.375, 0.3168], ["P", 0.125, 0.625, 0.3168], ["As", 0.375, 0.875, 0.3168], ["P", 0.625, 0.125, 0.3168], ["As", 0.875, 0.375, 0.3168], ["P", 0.625, 0.625, 0.3168], ["As", 0.875, 0.875, 0.3168], ["Ga", 0.0044, 0.0, 0.2715], ["Ga", 0.2456, 0.25, 0.2715], ["Ga", 0.0044, 0.5, 0.2715], ["Ga", 0.2456, 0.75, 0.2715], ["Ga", 0.5044, 0.0, 0.2715], ["Ga", 0.7456, 0.25, 0.2715], ["Ga", 0.5044, 0.5, 0.2715], ["Ga", 0.7456, 0.75, 0.2715], ["P", 0.125, 0.375, 0.2263], ["As", 0.375, 0.125, 0.2263], ["P", 0.125, 0.875, 0.2263], ["As", 0.375, 0.625, 0.2263], ["P", 0.625, 0.375, 0.2263], ["As", 0.875, 0.125, 0.2263], ["P", 0.625, 0.875, 0.2263], ["As", 0.875, 0.625, 0.2263], ["Ga", 0.0044, 0.25, 0.181], ["Ga", 0.2456, 0.0, 0.181], ["Ga", 0.0044, 0.75, 0.181], ["Ga", 0.2456, 0.5, 0.181], ["Ga", 0.5044, 0.25, 0.181], ["Ga", 0.7456, 0.0, 0.181], ["Ga", 0.5044, 0.75, 0.181], ["Ga", 0.7456, 0.5, 0.181], ["P", 0.125, 0.125, 0.1358], ["As", 0.375, 0.375, 0.1358], ["P", 0.125, 0.625, 0.1358], ["As", 0.375, 0.875, 0.1358], ["P", 0.625, 0.125, 0.1358], ["As", 0.875, 0.375, 0.1358], ["P", 0.625, 0.625, 0.1358], ["As", 0.875, 0.875, 0.1358], ["Ga", 0.001, 0.0054, 0.089], ["Ga", 0.2357, 0.2574, 0.0915], ["Ga", 0.0045, 0.5082, 0.0875], ["Ga", 0.241, 0.7513, 0.09], ["Ga", 0.5043, 0.0047, 0.091], ["Ga", 0.7449, 0.2495, 0.0915], ["Ga", 0.5028, 0.5067, 0.0908], ["Ga", 0.7467, 0.7514, 0.0884], ["P", 0.1237, 0.3802, 0.0405], ["As", 0.3716, 0.1375, 0.0509], ["P", 0.121, 0.8774, 0.0443], ["As", 0.3768, 0.6368, 0.0436], ["P", 0.6264, 0.3787, 0.0495], ["As", 0.8757, 0.1388, 0.0426], ["P", 0.6254, 0.8842, 0.0438], ["As", 0.8885, 0.645, 0.0402], ["Ga", 0.9704, 0.2896, 0.994], ["Ga", 0.2436, 0.014, 0.008], ["Ga", 0.9991, 0.7934, 0.987], ["Ga", 0.2783, 0.4822, 0.0015], ["Ga", 0.4893, 0.2712, 0.0069], ["Ga", 0.7662, 0.9919, 0.0006], ["Ga", 0.4729, 0.7969, 0.0005], ["Ga", 0.7523, 0.503, 0.0084], ["O", 0.5843, 0.193, 0.785], ["O", 0.5447, 0.1643, 0.9675], ["O", 0.1622, 0.6486, 0.733], ["O", 0.0008, 0.467, 0.5054], ["O", 0.4978, 0.5521, 0.8981], ["O", 0.5048, 0.7806, 0.9409], ["Ta", 0.6001, 0.3162, 0.6157], ["Hf", 0.1207, 0.5651, 0.5399], ["O", 0.4246, 0.3287, 0.7165], ["O", 0.7575, 0.5386, 0.9089], ["O", 0.5833, 0.6811, 0.7824], ["O", 0.9381, 0.87, 0.5981], ["O", 0.8291, 0.6355, 0.794], ["O", 0.2844, 0.1531, 0.6797], ["Ta", 0.2653, 0.2928, 0.7148], ["O", 0.0019, 0.0004, 0.897], ["Hf", 0.4759, 0.6014, 0.8325], ["Ta", 0.7303, 0.762, 0.8145], ["O", 0.5247, 0.259, 0.5502], ["O", 0.0565, 0.4668, 0.8139], ["O", 0.9951, 0.2484, 0.5634], ["O", 0.2154, 0.9073, 0.7308], ["O", 0.2972, 0.1945, 0.5789], ["Hf", 0.5662, 0.3561, 0.7583], ["O", 0.3585, 0.9184, 0.9789], ["O", 0.0151, 0.6935, 0.6433], ["O", 0.2446, 0.278, 0.9116], ["Ta", 0.6371, 0.661, 0.9246], ["Hf", 0.1252, 0.8525, 0.594], ["O", 0.7434, 0.3168, 0.5871], ["O", 0.4372, 0.973, 0.5887], ["O", 0.5094, 0.4447, 0.8082], ["O", 0.1513, 0.6143, 0.4756], ["Ta", 0.8969, 0.6631, 0.5971], ["O", 0.3821, 0.355, 0.477], ["O", 0.7089, 0.7036, 0.703], ["Ta", 0.6351, 0.6283, 0.5356], ["O", 0.745, 0.7878, 0.9252], ["O", 0.805, 0.3151, 0.4956], ["Hf", 0.8808, 0.4621, 0.7872], ["O", 0.1673, 0.3945, 0.6824], ["O", 0.7759, 0.5436, 0.551], ["O", 0.9908, 0.005, 0.5242], ["O", 0.112, 0.6988, 0.8424], ["O", 0.843, 0.839, 0.8497], ["O", 0.9902, 0.2564, 0.9339], ["O", 0.768, 0.7605, 0.5636], ["O", 0.6658, 0.37, 0.6687], ["Hf", 0.3774, 0.4079, 0.9091], ["O", 0.5557, 0.1559, 0.622], ["O", 0.2876, 0.789, 0.8881], ["O", 0.501, 0.7062, 0.5685], ["O", 0.7408, 0.2775, 0.9157], ["Ta", 0.552, 0.6935, 0.7205], ["O", 0.4855, 0.96, 0.5108], ["Hf", 0.563, 0.0843, 0.555], ["O", 0.6685, 0.9074, 0.7905], ["Ta", 0.2472, 0.0076, 0.7759], ["Ta", 0.6155, 0.1665, 0.9122], ["O", 0.6241, 0.121, 0.4838], ["O", 0.474, 0.4394, 0.6043], ["O", 0.6382, 0.6009, 0.9816], ["Ta", 0.8593, 0.4062, 0.9064], ["O", 0.8363, 0.8712, 0.4862], ["O", 0.2736, 0.4951, 0.5664], ["O", 0.2004, 0.1746, 0.7625], ["Hf", 0.3792, 0.602, 0.6105], ["O", 0.2343, 0.0115, 0.8996], ["O", 0.5004, 0.2832, 0.8922], ["O", 0.132, 0.0408, 0.6038], ["O", 0.0717, 0.7551, 0.932], ["O", 0.8932, 0.9119, 0.9719], ["O", 0.7171, 0.0385, 0.9457], ["O", 0.4511, 0.6791, 0.6648], ["O", 0.1509, 0.1094, 0.9724], ["O", 0.9265, 0.5163, 0.7162], ["O", 0.5342, 0.5055, 0.5132], ["O", 0.2317, 0.3962, 0.7695], ["O", 0.4372, 0.8221, 0.7257], ["Hf", 0.1236, 0.8727, 0.876], ["O", 0.7311, 0.0225, 0.561], ["Hf", 0.083, 0.561, 0.6833], ["O", 0.1385, 0.1216, 0.477], ["O", 0.2716, 0.7273, 0.5768], ["Hf", 0.1946, 0.5905, 0.7979], ["Hf", 0.2908, 0.7691, 0.6943], ["O", 0.1449, 0.9484, 0.8167], ["Ta", 0.1039, 0.3022, 0.8006], ["O", 0.0108, 0.4934, 0.9058], ["Hf", 0.5792, 0.0429, 0.8179], ["Hf", 0.8784, 0.3754, 0.5471], ["Ta", 0.1276, 0.1593, 0.914], ["Hf", 0.3661, 0.3469, 0.5438], ["O", 0.2297, 0.928, 0.5444], ["O", 0.2402, 0.6183, 0.6536], ["O", 0.2537, 0.5327, 0.9451], ["Ta", 0.3775, 0.8446, 0.543], ["O", 0.7142, 0.0669, 0.865], ["O", 0.3528, 0.7742, 0.4897], ["O", 0.8448, 0.3914, 0.8454], ["O", 0.618, 0.7132, 0.8587], ["O", 0.0974, 0.2057, 0.8495], ["O", 0.2512, 0.8797, 0.6443], ["O", 0.2804, 0.5167, 0.8588], ["Hf", 0.1241, 0.1477, 0.545], ["Hf", 0.8266, 0.9449, 0.9045], ["O", 0.3498, 0.6663, 0.794], ["O", 0.4018, 0.0049, 0.7972], ["Hf", 0.3025, 0.0628, 0.6239], ["O", 0.7389, 0.408, 0.7529], ["O", 0.7962, 0.5838, 0.6358], ["Ta", 0.8495, 0.9147, 0.5458], ["O", 0.0386, 0.7202, 0.5532], ["O", 0.8591, 0.4089, 0.976], ["O", 0.9907, 0.5142, 0.5863], ["O", 0.5643, 0.5239, 0.7185], ["O", 0.2037, 0.3007, 0.5168], ["Hf", 0.1447, 0.603, 0.9009], ["O", 0.4003, 0.384, 0.9761], ["Hf", 0.389, 0.9141, 0.9138], ["O", 0.4997, 0.0278, 0.8818], ["O", 0.9674, 0.2914, 0.7697], ["O", 0.651, 0.7009, 0.4836], ["Hf", 0.7479, 0.5184, 0.6944]]}, "structure_after_r2scan": {"lattice_angstrom": [[11.115, 0.0, 0.0], [0.0, 11.115, 0.0], [0.0, 0.0, 30.704]], "sites_fractional": [["Ga", 0.019, 0.0051, 0.4596], ["Ga", 0.2344, 0.2521, 0.4574], ["Ga", 0.0292, 0.5121, 0.4484], ["Ga", 0.2442, 0.7293, 0.4456], ["Ga", 0.5238, 0.0122, 0.4546], ["Ga", 0.7261, 0.2277, 0.4555], ["Ga", 0.4883, 0.4581, 0.4562], ["Ga", 0.7559, 0.7723, 0.4451], ["P", 0.127, 0.3706, 0.4057], ["As", 0.3712, 0.1224, 0.4125], ["P", 0.122, 0.8701, 0.4099], ["As", 0.3871, 0.6097, 0.4076], ["P", 0.6235, 0.3638, 0.4081], ["As", 0.8759, 0.1165, 0.4122], ["P", 0.6218, 0.8824, 0.4041], ["As", 0.8761, 0.6229, 0.4085], ["Ga", 0.9992, 0.2446, 0.3635], ["Ga", 0.2458, 0.9992, 0.3645], ["Ga", 0.0031, 0.749, 0.3622], ["Ga", 0.2479, 0.4981, 0.3615], ["Ga", 0.4984, 0.2438, 0.3634], ["Ga", 0.7494, 0.0039, 0.3617], ["Ga", 0.5033, 0.7468, 0.362], ["Ga", 0.7424, 0.496, 0.3635], ["P", 0.125, 0.125, 0.3168], ["As", 0.375, 0.375, 0.3168], ["P", 0.125, 0.625, 0.3168], ["As", 0.375, 0.875, 0.3168], ["P", 0.625, 0.125, 0.3168], ["As", 0.875, 0.375, 0.3168], ["P", 0.625, 0.625, 0.3168], ["As", 0.875, 0.875, 0.3168], ["Ga", 0.0044, 0.0, 0.2715], ["Ga", 0.2456, 0.25, 0.2715], ["Ga", 0.0044, 0.5, 0.2715], ["Ga", 0.2456, 0.75, 0.2715], ["Ga", 0.5044, 0.0, 0.2715], ["Ga", 0.7456, 0.25, 0.2715], ["Ga", 0.5044, 0.5, 0.2715], ["Ga", 0.7456, 0.75, 0.2715], ["P", 0.125, 0.375, 0.2263], ["As", 0.375, 0.125, 0.2263], ["P", 0.125, 0.875, 0.2263], ["As", 0.375, 0.625, 0.2263], ["P", 0.625, 0.375, 0.2263], ["As", 0.875, 0.125, 0.2263], ["P", 0.625, 0.875, 0.2263], ["As", 0.875, 0.625, 0.2263], ["Ga", 0.0044, 0.25, 0.181], ["Ga", 0.2456, 0.0, 0.181], ["Ga", 0.0044, 0.75, 0.181], ["Ga", 0.2456, 0.5, 0.181], ["Ga", 0.5044, 0.25, 0.181], ["Ga", 0.7456, 0.0, 0.181], ["Ga", 0.5044, 0.75, 0.181], ["Ga", 0.7456, 0.5, 0.181], ["P", 0.125, 0.125, 0.1358], ["As", 0.375, 0.375, 0.1358], ["P", 0.125, 0.625, 0.1358], ["As", 0.375, 0.875, 0.1358], ["P", 0.625, 0.125, 0.1358], ["As", 0.875, 0.375, 0.1358], ["P", 0.625, 0.625, 0.1358], ["As", 0.875, 0.875, 0.1358], ["Ga", 0.0016, 0.0038, 0.0887], ["Ga", 0.2367, 0.2551, 0.0912], ["Ga", 0.0056, 0.5063, 0.0875], ["Ga", 0.242, 0.7491, 0.0897], ["Ga", 0.5051, 0.0032, 0.091], ["Ga", 0.7465, 0.2467, 0.0913], ["Ga", 0.5031, 0.5059, 0.0907], ["Ga", 0.7473, 0.7491, 0.0883], ["P", 0.1216, 0.3753, 0.04], ["As", 0.3715, 0.1333, 0.05], ["P", 0.1201, 0.8732, 0.0437], ["As", 0.3753, 0.6317, 0.0425], ["P", 0.6257, 0.3752, 0.0497], ["As", 0.874, 0.1324, 0.0413], ["P", 0.6236, 0.8794, 0.0437], ["As", 0.8886, 0.6407, 0.0394], ["Ga", 0.9688, 0.2826, 0.993], ["Ga", 0.2434, 0.0088, 0.0074], ["Ga", 0.9994, 0.7861, 0.9857], ["Ga", 0.2764, 0.4756, 0.0004], ["Ga", 0.4907, 0.2665, 0.0065], ["Ga", 0.7647, 0.9828, 0.9994], ["Ga", 0.4714, 0.7919, 0.9999], ["Ga", 0.7522, 0.497, 0.0082], ["O", 0.5817, 0.1837, 0.785], ["O", 0.5505, 0.1582, 0.9683], ["O", 0.1542, 0.6366, 0.73], ["O", 0.0038, 0.4683, 0.5051], ["O", 0.4928, 0.5429, 0.8979], ["O", 0.5033, 0.7715, 0.9404], ["Ta", 0.5992, 0.3139, 0.6124], ["Hf", 0.1203, 0.572, 0.5395], ["O", 0.421, 0.316, 0.7168], ["O", 0.75, 0.5232, 0.908], ["O", 0.5762, 0.6693, 0.7825], ["O", 0.9238, 0.8595, 0.5986], ["O", 0.8204, 0.6207, 0.7923], ["O", 0.2788, 0.1433, 0.6779], ["Ta", 0.2608, 0.283, 0.7133], ["O", 0.9997, 0.9876, 0.8951], ["Hf", 0.4671, 0.5929, 0.8322], ["Ta", 0.7244, 0.7493, 0.8136], ["O", 0.5128, 0.2502, 0.5502], ["O", 0.0518, 0.4557, 0.8123], ["O", 0.9868, 0.2407, 0.5617], ["O", 0.2107, 0.8957, 0.7295], ["O", 0.2838, 0.1853, 0.5801], ["Hf", 0.561, 0.3471, 0.759], ["O", 0.3564, 0.9116, 0.9778], ["O", 0.0237, 0.6946, 0.6392], ["O", 0.2421, 0.2665, 0.9102], ["Ta", 0.633, 0.6493, 0.9242], ["Hf", 0.1116, 0.8427, 0.5966], ["O", 0.735, 0.3242, 0.5801], ["O", 0.4361, 0.9704, 0.5894], ["O", 0.5056, 0.4357, 0.8091], ["O", 0.1493, 0.616, 0.4745], ["Ta", 0.89, 0.663, 0.5945], ["O", 0.3747, 0.355, 0.4785], ["O", 0.7009, 0.6979, 0.7035], ["Ta", 0.6342, 0.6288, 0.5347], ["O", 0.7453, 0.7723, 0.9242], ["O", 0.8107, 0.3204, 0.4916], ["Hf", 0.8754, 0.4474, 0.7864], ["O", 0.1636, 0.386, 0.681], ["O", 0.7824, 0.5496, 0.5499], ["O", 0.99, 0.996, 0.5235], ["O", 0.1113, 0.6884, 0.8406], ["O", 0.8386, 0.8245, 0.8485], ["O", 0.9871, 0.2467, 0.9328], ["O", 0.7562, 0.7606, 0.5619], ["O", 0.6704, 0.373, 0.6636], ["Hf", 0.3749, 0.397, 0.9086], ["O", 0.5734, 0.1513, 0.6205], ["O", 0.2925, 0.7808, 0.8839], ["O", 0.4934, 0.7029, 0.5665], ["O", 0.7408, 0.2614, 0.9137], ["Ta", 0.5445, 0.6823, 0.7206], ["O", 0.4853, 0.9556, 0.5115], ["Hf", 0.5629, 0.0796, 0.5557], ["O", 0.6638, 0.8953, 0.7892], ["Ta", 0.2449, 0.9976, 0.7739], ["Ta", 0.6128, 0.1533, 0.9117], ["O", 0.6229, 0.1207, 0.4837], ["O", 0.4658, 0.4321, 0.6037], ["O", 0.6358, 0.5914, 0.9812], ["Ta", 0.855, 0.3938, 0.9057], ["O", 0.8319, 0.8676, 0.4849], ["O", 0.2687, 0.4896, 0.5648], ["O", 0.197, 0.1654, 0.7609], ["Hf", 0.3739, 0.5952, 0.6085], ["O", 0.2317, 0.0006, 0.8996], ["O", 0.4976, 0.2718, 0.8928], ["O", 0.1138, 0.0303, 0.6064], ["O", 0.0734, 0.7449, 0.9303], ["O", 0.8921, 0.903, 0.9703], ["O", 0.7106, 0.021, 0.9443], ["O", 0.4466, 0.6672, 0.664], ["O", 0.148, 0.1016, 0.9718], ["O", 0.9237, 0.5067, 0.7143], ["O", 0.5427, 0.5008, 0.5126], ["O", 0.2268, 0.3863, 0.7681], ["O", 0.4307, 0.8111, 0.7247], ["Hf", 0.1243, 0.8621, 0.8744], ["O", 0.7331, 0.0227, 0.5591], ["Hf", 0.0769, 0.5519, 0.679], ["O", 0.1369, 0.1122, 0.4766], ["O", 0.2601, 0.7184, 0.5738], ["Hf", 0.1886, 0.5786, 0.7949], ["Hf", 0.2845, 0.7557, 0.6938], ["O", 0.1445, 0.9396, 0.8155], ["Ta", 0.0998, 0.2904, 0.7994], ["O", 0.0054, 0.4827, 0.9041], ["Hf", 0.5767, 0.0318, 0.8166], ["Hf", 0.8808, 0.3753, 0.5445], ["Ta", 0.1247, 0.1482, 0.9132], ["Hf", 0.3535, 0.3361, 0.5451], ["O", 0.2292, 0.9321, 0.5505], ["O", 0.2372, 0.606, 0.6516], ["O", 0.248, 0.5217, 0.9437], ["Ta", 0.373, 0.8435, 0.5439], ["O", 0.711, 0.0523, 0.8638], ["O", 0.3406, 0.7869, 0.4893], ["O", 0.8405, 0.3792, 0.8444], ["O", 0.6124, 0.7038, 0.8582], ["O", 0.0941, 0.1952, 0.8487], ["O", 0.2474, 0.8665, 0.6437], ["O", 0.2777, 0.5074, 0.857], ["Hf", 0.1162, 0.137, 0.5451], ["Hf", 0.8239, 0.9315, 0.9031], ["O", 0.3454, 0.6481, 0.7889], ["O", 0.3993, 0.9942, 0.7951], ["Hf", 0.288, 0.0485, 0.6228], ["O", 0.7341, 0.3955, 0.7512], ["O", 0.7996, 0.5894, 0.6372], ["Ta", 0.8459, 0.9104, 0.5442], ["O", 0.0278, 0.7242, 0.55], ["O", 0.8553, 0.4002, 0.975], ["O", 0.9919, 0.5149, 0.5857], ["O", 0.5595, 0.5123, 0.7184], ["O", 0.1967, 0.2884, 0.5165], ["Hf", 0.14, 0.5903, 0.8988], ["O", 0.3986, 0.3764, 0.9752], ["Hf", 0.3878, 0.9043, 0.9127], ["O", 0.496, 0.0192, 0.8805], ["O", 0.9628, 0.2794, 0.7686], ["O", 0.6467, 0.698, 0.4822], ["Hf", 0.7453, 0.5137, 0.6945]]}, "definitions": "The barrier for holes is the channel's valence edge less the insulator's, and that for electrons is the insulator's conduction edge less the channel's. By our own rule, the glass's valence edge passes over one filled level for every 20 anions, which in oxides usually puts it 0.2 to 0.7 eV under the highest, and with nitrogen can put it further. Its conduction edge passes over up to as many empty levels that are spread over fewer than ten atoms.", "run_times": ["r²SCAN and HSE06 on the channel's crystal in our DFT code (8 atoms): 49 s on 16 vCPUs (AMD EPYC).", "melt, quench and vibrations of the glass with PET-MAD, 6 runs (96 atoms): 2,324 to 2,488 s each on 4 vCPUs (AMD EPYC).", "r²SCAN relaxation of the glass in our DFT code, 6 runs (96 atoms): 133 to 468 s each on 16 vCPUs (AMD EPYC, Intel Xeon).", "levels of the glass in our DFT code, once with HSE06 and twice with dielectric-dependent PBE0, 6 runs (96 atoms): 323 to 641 s each on 16 vCPUs (AMD EPYC, Intel Xeon).", "melt and quench of the insulator on the channel with PET-MAD, 10 runs (212 atoms): 892 to 2,143 s each on 16 vCPUs (AMD EPYC).", "r²SCAN relaxation of the stack in our DFT code, 10 runs (212 atoms): 195 to 753 s each on 16 vCPUs (AMD EPYC, Intel Xeon)."]}